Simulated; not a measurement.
{"formula": "Y6CoCl10", "space_group": "P-1", "property": "refractive index and optical absorption", "method": {"name": "r²SCAN+rVV10 by independent particles, moved to HSE06's gap, without excitons, local fields, phonons or spin–orbit coupling", "program": "dft", "known_error": "We have no test on magnets, and in our tests on 54 other crystals with direct gaps over 1.2 eV, it missed the refractive index measured below the gap by 3% on average."}, "notes": ["HSE06 can hold up moments and open a false gap in a compound that is really a metal, as many with one d electron or a mixed valence are.", "The onsets share the error of HSE06's gap. In our tests on 44 magnetic insulators of 3d metals, HSE06 missed the measured gap, mostly an edge of absorption, by 0.7 eV on average, and was usually too wide.", "The remaining notes are on the crystal's structure and ground state.", "Without a U, the gap in r²SCAN+rVV10 of a compound with moments on an open d shell can be several times too narrow.", "r²SCAN+rVV10 can choose the wrong magnetic order, or give one to a crystal that really has none."], "caution": "Some of these results are doubtful; see the notes after them.", "structure": {"cell": {"a": 6.975, "b": 8.557, "c": 8.702, "alpha": 109.69, "beta": 97.19, "gamma": 106.88}, "sites": [["Y", "2i", 0.0251, 0.6991, 0.9034], ["Y", "2i", 0.1332, 0.0503, 0.7481], ["Y", "2i", 0.3766, 0.1495, 0.1934], ["Co", "1a", 0, 0, 0], ["Cl", "2i", 0.0912, 0.3735, 0.8285], ["Cl", "2i", 0.1986, 0.7336, 0.6417], ["Cl", "2i", 0.2575, 0.0854, 0.4615], ["Cl", "2i", 0.3663, 0.4727, 0.2814], ["Cl", "2i", 0.4463, 0.8212, 0.0809]], "relaxed_in": "r²SCAN+rVV10", "starting_structure": "a guess, made by putting other elements into another crystal's structure, and relaxing or resizing it with learned potentials"}, "values": {"refractive_index_at_long_wavelengths": 2.41, "electronic_permittivity": 5.8, "refractive_index_at_589_nm": 2.16, "refractive_index_at_589_nm_by_polarisation": {"at 29° from b": 1.92, "at 35° from a": 2.22, "at 47° from c": 2.36}, "birefringence_at_long_wavelengths": 0.134, "birefringence_at_589_nm": 0.441, "abbe_number": null, "onset_of_direct_absorption_at_1_per_μm_eV": 0.88, "onset_above_band_gap_eV": 0.08, "onset_of_direct_absorption_at_10_per_μm_eV": 1.72, "direct_absorption_at_589_nm_per_μm": 18, "efficiency_of_an_ideal_solar_cell_0.5_μm_thick_by_direct_absorption_percent": 22.4}, "ground_state": {"method": "r²SCAN+rVV10", "program": "dft", "energy_above_hull_meV_per_atom": 0, "magnetic_order": "antiferromagnetic"}, "notes_on_the_results": {"notes": ["Every transition is moved up by 0.45 eV, which makes the least direct gap 0.85 eV, as in HSE06. The band gap in HSE06 is 0.81 eV, and without phonons nothing is absorbed between the two.", "The transition across r²SCAN+rVV10's least direct gap is forbidden or nearly so: its Kane energy 2|p|²/m is under 0.01 eV. No transition at that point up to 3.0 eV higher has a mean Kane energy of 1 eV.", "Some polarisation reaches 1 per μm at 0.86 eV, and each has done so by 1.29 eV. But they don't all reach it at once until 1.59 eV.", "Up to 8 eV, the mean ε₂, smoothed by 0.1 eV, has peaks of 4.2 at 1.9 eV, 2.7 at 3.0 eV and 5.1 at 4.5 eV.", "Light of 589 nm lies above the direct gap, so the index there is the real part of a complex one, which we haven't tested and which can change fast with the wavelength. The mean index doesn't rise from 656 nm to 486, where it is 2.56 and 2.09, so it has no Abbe number.", "Sunlight (AM1.5G) offers 54.0 mA/cm² above the band gap of 0.81 eV, of which a film 500 nm thick on a mirror, with no reflection at its front, absorbs 46.6. With only the radiative loss of a perfect absorber with that gap, a film's efficiency would be 22.4%. That is as uncertain as the absorption near the edge.", "The shift exceeds the gap that it corrects, so the strength of the absorption near the edge is uncertain. Where that absorption is strong, the index is uncertain too, even at long wavelengths. In a magnet one shift for all transitions is crude, and those within an ion's own shell, which colour many such crystals, are missing."]}, "run_times": {"this_property": ["HSE06 single point with band energies, 2 runs (34 atoms, 8 k-points, bands at 6 k-points, spin-polarised): 1.7 min each on 32 vCPUs (Intel Xeon).", "PBEsol+U single point, 4 runs (34 atoms, 6 k-points, spin-polarised): 27 to 43 s each on 4 vCPUs (Intel Xeon), summing to 2.2 min.", "PBEsol+U search for the lowest filling of the orbitals (34 atoms, 6 k-points, spin-polarised, light settings): 64 s on 4 vCPUs (Intel Xeon).", "r²SCAN+rVV10 single point with independent-particle optics (34 atoms, 60 k-points, 385 bands, k·p interpolation between the k-points, spin-polarised): 7.2 min on 16 vCPUs (Intel Xeon).", "r²SCAN+rVV10 single point with independent-particle optics (34 atoms, 60 k-points, 1 k-point for the optics, 113 empty bands, spin-polarised): 4.0 min on 16 vCPUs (Intel Xeon).", "Together these used 5.1 vCPU-hours."]}}